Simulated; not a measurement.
{"formula": "ScVO4", "space_group": "Cmcm", "property": "surface energy and band edges", "of": {"face": "(0 0 1)", "termination": "half a plane of Sc, with O at 0.28 Å beneath it as cut"}, "method": {"name": "r²SCAN on a slab, with HSE06 for the band edges that are marked so", "program": "dft", "known_error": "In our tests on ten faces, ionisation energies were on average 0.4 eV off in HSE06 and 0.8 in r²SCAN, and up to 1.1 and 1.7 too low (MgO), and seven faces' affinities 0.3 and 0.4 eV off on average, and up to 0.9 and 1.2; the surface energy is untested."}, "notes": ["The cut leaves half of one plane on each side, and a face that ends in a whole plane can have very different values.", "The cut breaks 12.5 Sc–O (2.08 to 2.14 Å) bonds per nm², for the two new faces together.", "The slab is bare and stoichiometric. A learned potential (PET-OMat) chose its cut and starting positions, from which r²SCAN relaxed it, with its middle held. A reconstruction may have been missed.", "The remaining notes are on the crystal's structure and ground state.", "In our tests on thirteen oxides of pentavalent V, the gap in r²SCAN was from 13% narrower than the measured one to 30% wider, and more often wider."], "caution": "Some of these results are doubtful; see the notes after them.", "values": {"surface_energy_J_per_m2": 0.95, "ionisation_energy_eV": 6.93, "electron_affinity_eV": 3.49, "ionisation_energy_hse06_eV": 7.66, "electron_affinity_hse06_eV": 3.03, "gap_at_face_eV": 3.44, "tensile_surface_stress_averaged_over_directions_N_per_m": -0.3, "outer_atoms_move_out_from_slab_middle_A": {"Sc": -0.36}}, "structure": {"cell": {"a": 5.682, "b": 8.43, "c": 6.518}, "sites": [["Sc", "4a", 0, 0, 0], ["V", "4c", 0, 0.3599, 0.25], ["O", "8f", 0, 0.2449, 0.0433], ["O", "8g", 0.24, 0.9752, 0.25]], "relaxed_in": "r²SCAN", "starting_structure": "a calculated one from the Open Quantum Materials Database", "slab": {"atoms": 72, "thickness_A": 19.6, "surface_cell": {"a": 5.08, "b": 9.51, "gamma": 97.7}}}, "ground_state": {"method": "r²SCAN", "program": "dft", "energy_above_hull_meV_per_atom": 13, "magnetic_order": "none"}, "notes_on_the_results": {"notes": ["Relaxing moves O atoms by up to 1.4 Å, so the values are of a face that has rearranged, and may no longer end as it was cut.", "The surface stress isn't converged with thickness: a thinner slab gives -0.6 N/m.", "The remaining notes are on the crystal's structure and ground state.", "The crystal lies 13 meV per atom above another structure of this formula, a measured one (COD 4501809) in space group I4_1/amd."]}, "run_times": {"this_property": ["The learned potential PET-OMat, first guess at the structure, which DFT may not use (12 atoms): 11 s on 4 vCPUs (AMD EPYC).", "The learned potential PET-OMat, screening and relaxations of candidate slabs, 3 runs (at most 128 atoms): from 1.9 min (1 face) to 11 min (13 faces) on 16 vCPUs (AMD EPYC), summing to 16 min.", "r²SCAN relaxation in a fixed cell, 6 runs (cell with vacuum): from 28 s (48 atoms, 8 k-points, 6 steps) to 1.9 min (120 atoms, 6 k-points, 8 steps) on 16 vCPUs (AMD EPYC), summing to 4.9 min.", "r²SCAN single point, 9 runs (cell with vacuum): from 11 s (48 atoms, 6 k-points) to 82 s (120 atoms, 8 k-points) on 16 vCPUs (AMD EPYC), summing to 3.9 min.", "r²SCAN single point, 3 runs: from 8 s (12 atoms, 72 k-points) to 13 s (24 atoms, 48 k-points) on 4 vCPUs (AMD EPYC), summing to 34 s.", "r²SCAN single point with band energies, 3 runs (bands at 22 k-points, cell with vacuum): from 44 s (72 atoms, 12 k-points) to 3.2 min (120 atoms, 8 k-points) on 16 vCPUs (AMD EPYC), summing to 4.8 min.", "r²SCAN single point with band energies, 2 runs (12 atoms, bands at 1 k-point): 6 s (45 k-points) and 6 s (48 k-points) on 4 vCPUs (AMD EPYC).", "HSE06 single point with band energies (12 atoms, 45 k-points, bands at 5 k-points): 13 s on 16 vCPUs (AMD EPYC).", "HSE06 single point, 3 runs (cell with vacuum): from 47 s to 90 s (both of those: 48 atoms, 6 k-points) on 16 vCPUs (AMD EPYC), summing to 3.7 min.", "Together these used 8.9 vCPU-hours.", "These runs were for 3 cuts of its faces together."]}}